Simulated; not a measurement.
{"formula": "CeEuN2", "space_group": "R-3m", "property": "orbital make-up of the electronic states", "method": {"name": "r²SCAN, with Löwdin's projections of the states", "program": "our DFT code", "known_error": "In our tests on 61 crystals, our DFT code and VASP agreed within 0.05 eV on a centre and 1 point on a share nine times in ten, but another choice of orbitals often changes a share by 10 to 60% of itself, and typically moves a centre by 0.1 eV, or by 0.3 for an early metal's d and 0.7 for a metal's p."}, "notes": ["Our DFT code projects the states on free atoms' orbitals, made orthogonal by Löwdin's method, and our own script averages over energy, so counts and shares are approximate.", "A shell's centre is the mean energy of the middle 80% of its filled states, over all its element's atoms, and its marks are the means around their 10% and 90% points. Its count includes its share of the bonds, so a formally empty shell has one too.", "What a shell has below the lowest energy that is counted, as in the 2s bands of N, O and F, is left out, so its count can be short.", "Energies are from the Fermi level, and states are counted down to −12 eV. A shell may have gaps between its marks, so its centre is a mean and needn't be a level. Weight in a distant band can pull a mark far out, and the centre too.", "Densities of states are of both spins, and are converged to about 5%, except beside narrow peaks and in dips. Those at the Fermi level are averaged over about 0.1 eV, so beside a steep edge they take in its tail.", "Most metals' empty p shells aren't projected on, so their neighbours' counts and shares take in part of that weight.", "The d shells of Ce and Eu are wide enough to take in part of the neighbours' states, so their weight in the filled states and at the Fermi level can be too high.", "These states are calculated without spin–orbit coupling, which would split Ce 4f and Eu 4f.", "The remaining notes are on the crystal's structure and ground state.", "r²SCAN leaves the 4f electron of trivalent Ce at the Fermi level, which can make an insulator a metal. A partly filled 4f shell has several states in r²SCAN, and a calculation can end in one that is up to 0.1 eV per atom above the lowest. r²SCAN can make the volume of a compound of divalent Eu 5% too small.", "r²SCAN can choose the wrong magnetic order in a metal."], "caution": "The crystal's structure or ground state is in some doubt; see the notes after the results.", "structure": {"cell": {"a": 3.596, "c": 17.54}, "sites": [["Ce", "3a", 0, 0, 0], ["Eu", "3b", 0, 0, 0.5], ["N", "6c", 0, 0, 0.2586]], "relaxed_in": "r²SCAN", "starting_structure": "a calculated one from the Alexandria database"}, "values": {"filled_shells": {"Ce 5d": {"electrons_per_atom": 1.6, "centre_eV": -2.83, "lower_mark_eV": -3.8, "upper_mark_eV": -1.4}, "Ce 4f": {"electrons_per_atom": 0.9, "centre_eV": -1.71, "lower_mark_eV": -2.9, "upper_mark_eV": -0.2}, "Eu 5d": {"electrons_per_atom": 1.1, "centre_eV": -2.43, "lower_mark_eV": -3.7, "upper_mark_eV": -0.8}, "Eu 4f": {"electrons_per_atom": 6.6, "centre_eV": -0.32, "lower_mark_eV": -0.6, "upper_mark_eV": -0.1}, "N 2p": {"electrons_per_atom": 3.9, "centre_eV": -2.51, "lower_mark_eV": -3.5, "upper_mark_eV": -1.7}}, "states_at_the_fermi_level_per_eV_per_atom": 0.76, "mean_states_per_eV_per_atom_in_ranges_from_the_fermi_level": {"−1.5 to 0 eV": 1.22, "−0.3 to 0 eV": 2.65, "0 to 0.3 eV": 0.64, "0 to 1.5 eV": 2.31}, "shares_at_the_fermi_level_percent": {"Eu 4f": 82, "Ce 4f": 10, "N 2p": 3, "Eu 5d": 2, "Ce 5d": 2}, "states_at_the_fermi_level_per_eV_per_atom_of_its_element": {"Ce 5d": 0.061, "Ce 4f": 0.29, "Eu 5d": 0.076, "Eu 4f": 2.52, "N 2p": 0.045}}, "ground_state": {"method": "r²SCAN", "program": "our DFT code", "energy_above_hull_meV_per_atom": 0, "magnetic_order": "ferromagnetic"}, "notes_on_the_results": {"notes": ["Within 1.5 eV of the Fermi level the density of states, per eV and atom and averaged over about 0.1 eV, is highest (5.62) at +0.75 eV. It stays above half of that from +0.53 to +0.97 eV. Unaveraged, it is under 0.002, as in a gap or a very light band, from about −1.11 to −0.66 eV.", "The remaining notes are on the crystal's structure and ground state.", "r²SCAN puts europium's filled 4f states too high, which often closes a gap, and then makes its magnetic order unreliable. In that functional the crystal's electrons nearly fill whole bands, so the real one may well be a semiconductor."]}, "run_times": {"this_property": ["Our DFT code, r²SCAN single point with density of states (4 atoms, 12×12×12 k-mesh, 21×21×21 k-mesh for the density of states, spin-polarised): 41 s on 16 vCPUs (Intel Xeon)."]}}